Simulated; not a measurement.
{"material": "amorphous SiO₂/largely crystalline HfO₂ with an oxide layer of Sm", "family": "dipole layers between amorphous silica and largely crystalline hafnia", "design": {"dopant": "Sm", "codopant": null, "share": 50}, "added_cations_1e14_per_cm2": {"Sm": 7.26}, "method": "Learned potentials made this structure. NEP89 quenched the two films, and PET-MAD relaxed them, and then, with every mass set to 25 u, melted the middle of the stack at 5000 K, held it at 3200 K for 4.5 ps, cooled it to 1400 K in 9 ps and then to 100 K, and relaxed it. r²SCAN in our DFT code at 500 eV (PAW, Γ point, dipole correction) then relaxed it for up to 12 steps, towards 0.12 eV/Å. Atoms tagged 0 stayed where the potentials put them, and those tagged 2 moved as one body. The undoped stacks' and crystalline oxides' values were calculated beforehand in our DFT code, with the same PAW files. A threshold shift is the vacuum step of a blank, which is the same stack with a layer of HfO₂, less this stack's. The learned potential is poor for open 4f shells, so it melted Y in place of Sm, and only the DFT relaxation tells the two apart. There Sm is trivalent, with its 4f electrons held in the core, so their levels are left out of the gap.", "check_against_measurements": "This method missed its check: for six elements, differences between mean shifts were 0.32 V off, where 0.25 was allowed and predicting no change gives 0.44. That supports a large change's direction, and not its size. The other quantities are unchecked. No measured shift was compared for Sm.", "limits": "There is no silicon channel, gate metal or fixed charge, and the layer was put at the interface by hand. The potentials have no explicit long-range electrostatics. PET-MAD's energies favour large dipoles more than r²SCAN's do, so it probably exaggerates differences between layers. The slab's free faces can set its gap. The melt's height is fixed by an assumed volume for each oxide, which the added thickness mostly repeats.", "note": "This is one small glass. Its step scatters from glass to glass by 0.6 to 1.2 V, depending on the layer, so only the mean of many is a prediction. A state's shares are as our DFT code divides it among the atoms, and another division would give other shares.", "caution": "Some of these results are doubtful; see the notes after them.", "zero_of_the_shifts": "The blank only adds HfO₂ to HfO₂, which should shift nothing, yet its vacuum step lies 0.26 ± 0.05 V from that of the stack with no layer, for an unknown cause. So the zero of these shifts is unsure by about that much, and those from the blank were mostly more negative than the measured ones.", "threshold_shift_of_all_cells_V": {"mean": -0.612, "standard_error": 0.08, "cells": 127, "mean_from_the_stack_with_no_layer": -0.344}, "r2SCAN": {"vacuum_step_hafnia_less_silica_eV": -0.174, "slab_gap_eV": 4.18, "highest_filled_state_shares": {"O": 0.96, "Si": 0.0, "Hf": 0.04, "Sm": 0.0}, "lowest_empty_state_shares": {"O": 0.63, "Si": 0.25, "Hf": 0.05, "Sm": 0.06}, "threshold_shift_V": -1.385, "largest_force_left_eV_per_angstrom": 0.982, "dopants": {"Sm": {"effective_coordination_number": 5.09, "oxygen_bond_angstrom": 2.307, "share_of_its_oxygens_on_Si": 0.41, "share_of_its_oxygens_on_Hf": 0.55}}, "Si_O_Si_bridges": 43, "oxygens_on_one_Si": 10, "O_O_bonds": 0}, "structure_from_the_learned_potentials": {"cell_angstrom": [10.5, 10.5, 29.0], "elements": "O O Si O O O O Si Si O O Si O O O Si O O Si Si Si O O Si O O O Si O O Si Si O O O O O Si Si O O O Si Si O O Si O O Si O O O O O O O O O Si O Si Si O O O O Si Si O O Si O Hf O Hf O Hf Hf O O Hf Hf O O O O Hf O O O O O O O Hf O Hf O Hf O Hf O O Hf O O Hf O O O Hf O Hf O O O O O Hf O O O Hf O O O O Hf Hf O Hf Hf Hf O O O Hf O O O O O Hf O O Sm O Sm O Sm O O O O O Sm O Sm Sm O Sm Sm O", "tags": "01110100010100111001001000001100110001001010111011101010000110101111011111221112112122221122211211111212211122222222111112111212122112122221122211111111111111111111", "positions_angstrom": [[2.293, 9.936, 7.27], [8.206, 0.249, 9.72], [3.542, 7.279, 11.124], [2.669, 5.998, 10.502], [10.026, 10.475, 7.476], [9.257, 6.615, 12.217], [7.614, 9.796, 6.167], [3.198, 8.731, 6.676], [0.568, 2.601, 8.743], [1.14, 2.219, 17.947], [9.346, 1.275, 5.379], [6.505, 9.97, 12.562], [1.461, 1.271, 8.751], [9.196, 4.045, 5.51], [6.394, 4.592, 10.492], [6.252, 6.095, 9.872], [7.351, 8.528, 12.412], [6.15, 9.936, 8.322], [1.002, 10.329, 8.17], [6.748, 4.266, 12.073], [3.392, 6.002, 7.552], [3.493, 7.612, 7.829], [5.026, 6.867, 10.628], [0.441, 7.893, 5.876], [5.853, 1.203, 6.361], [0.282, 7.858, 7.517], [1.754, 5.787, 7.619], [6.083, 5.442, 6.818], [7.547, 6.936, 10.346], [6.109, 0.159, 11.048], [0.398, 6.431, 8.328], [9.341, 2.633, 6.299], [6.892, 5.816, 12.711], [3.709, 3.544, 10.728], [2.081, 8.043, 5.604], [0.166, 2.857, 7.201], [4.703, 9.292, 6.194], [2.865, 4.521, 9.812], [6.062, 10.117, 6.706], [10.09, 9.16, 5.295], [0.958, 5.313, 12.448], [6.029, 2.026, 8.821], [1.507, 4.251, 13.589], [9.2, 10.286, 6.07], [0.381, 9.895, 9.673], [1.438, 3.811, 9.415], [1.853, 7.974, 13.31], [9.614, 5.577, 7.732], [9.822, 0.849, 15.149], [3.946, 2.956, 12.201], [9.862, 2.128, 9.7], [6.267, 6.156, 8.261], [3.269, 7.239, 12.824], [4.55, 5.86, 6.351], [2.009, 9.572, 13.552], [10.116, 6.56, 5.364], [7.469, 5.895, 6.045], [5.995, 3.833, 6.822], [8.076, 2.392, 7.279], [6.588, 0.51, 9.519], [5.171, 9.615, 13.354], [9.087, 5.544, 6.155], [9.711, 0.554, 10.2], [3.85, 4.76, 8.522], [0.915, 7.883, 11.985], [0.574, 2.997, 13.631], [3.129, 8.753, 10.687], [0.216, 6.474, 11.569], [6.465, 2.39, 7.304], [10.191, 0.555, 11.738], [0.193, 6.439, 9.926], [7.727, 7.037, 11.956], [6.117, 4.655, 19.935], [7.959, 0.889, 19.561], [4.486, 0.576, 21.696], [7.978, 1.838, 23.275], [6.369, 8.92, 16.241], [0.956, 6.076, 19.568], [2.724, 3.37, 18.482], [6.224, 2.989, 23.704], [4.254, 4.779, 17.868], [9.678, 8.683, 18.303], [9.724, 4.423, 22.173], [9.751, 9.916, 20.007], [4.485, 5.825, 21.69], [9.731, 0.547, 23.649], [0.974, 0.581, 21.691], [4.48, 7.085, 23.272], [2.852, 9.013, 16.253], [9.711, 1.922, 19.692], [9.733, 8.238, 23.702], [7.981, 8.554, 21.889], [4.482, 8.552, 21.883], [6.276, 9.945, 20.038], [9.727, 7.208, 19.736], [4.478, 1.838, 23.275], [6.222, 1.979, 19.763], [4.462, 6.079, 19.495], [4.388, 2.266, 17.985], [6.185, 3.398, 18.175], [8.003, 9.989, 18.078], [0.975, 1.838, 23.274], [2.689, 7.194, 19.682], [0.974, 3.305, 21.882], [0.977, 7.088, 23.269], [4.524, 9.994, 18.175], [0.911, 7.4, 17.796], [0.718, 6.131, 16.178], [6.234, 0.547, 23.646], [4.477, 3.299, 21.88], [2.727, 5.796, 23.634], [9.73, 9.675, 22.175], [7.973, 5.831, 21.692], [2.726, 4.418, 22.17], [7.975, 3.304, 21.884], [0.969, 5.829, 21.689], [2.686, 9.949, 19.988], [2.687, 4.682, 20.041], [4.525, 7.49, 17.952], [2.842, 8.747, 18.26], [6.208, 7.198, 19.806], [2.728, 8.236, 23.7], [2.727, 1.971, 19.938], [4.492, 0.874, 19.609], [9.767, 4.7, 19.955], [6.228, 5.796, 23.648], [9.579, 8.821, 16.22], [6.228, 8.237, 23.705], [6.196, 8.704, 18.335], [6.233, 9.671, 22.178], [7.986, 0.58, 21.693], [0.961, 0.831, 19.546], [7.946, 6.079, 19.601], [6.226, 4.422, 22.174], [7.822, 2.14, 17.802], [9.725, 2.989, 23.702], [2.728, 0.546, 23.642], [7.979, 7.085, 23.276], [2.727, 2.987, 23.7], [1.162, 7.457, 14.669], [0.93, 9.957, 17.988], [0.98, 8.555, 21.878], [9.724, 5.797, 23.644], [2.731, 9.671, 22.175], [8.017, 3.38, 12.364], [3.452, 1.457, 12.185], [4.423, 4.604, 15.241], [7.813, 4.8, 18.05], [7.378, 5.946, 16.165], [5.422, 3.492, 12.741], [2.087, 10.431, 11.53], [1.911, 4.892, 15.082], [7.501, 0.372, 13.508], [7.909, 7.385, 17.939], [1.155, 4.859, 17.861], [5.354, 6.404, 15.166], [4.632, 8.47, 15.062], [3.091, 3.872, 13.276], [9.277, 1.87, 13.254], [0.884, 9.869, 15.623], [6.235, 3.98, 16.145], [9.7, 3.409, 18.083], [8.018, 10.353, 15.798], [9.487, 5.398, 15.937]]}, "structure_after_r2SCAN": {"cell_angstrom": [10.5, 10.5, 29.0], "elements": "O O Si O O O O Si Si O O Si O O O Si O O Si Si Si O O Si O O O Si O O Si Si O O O O O Si Si O O O Si Si O O Si O O Si O O O O O O O O O Si O Si Si O O O O Si Si O O Si O Hf O Hf O Hf Hf O O Hf Hf O O O O Hf O O O O O O O Hf O Hf O Hf O Hf O O Hf O O Hf O O O Hf O Hf O O O O O Hf O O O Hf O O O O Hf Hf O Hf Hf Hf O O O Hf O O O O O Hf O O Sm O Sm O Sm O O O O O Sm O Sm Sm O Sm Sm O", "tags": "01110100010100111001001000001100110001001010111011101010000110101111011111221112112122221122211211111212211122222222111112111212122112122221122211111111111111111111", "positions_angstrom": [[2.293, 9.936, 7.27], [8.168, 0.274, 9.654], [3.427, 7.352, 11.04], [2.662, 5.935, 10.53], [10.026, 10.475, 7.476], [9.124, 6.629, 12.191], [7.614, 9.796, 6.167], [3.198, 8.731, 6.676], [0.568, 2.601, 8.743], [1.032, 1.826, 17.345], [9.346, 1.275, 5.379], [6.356, 10.046, 12.482], [1.461, 1.271, 8.751], [9.196, 4.045, 5.51], [6.289, 4.754, 10.499], [6.176, 6.242, 9.852], [7.331, 8.68, 12.423], [6.15, 9.936, 8.322], [1.002, 10.329, 8.17], [6.642, 4.478, 12.071], [3.392, 6.002, 7.552], [3.493, 7.612, 7.829], [4.924, 7.035, 10.508], [0.441, 7.893, 5.876], [5.853, 1.203, 6.361], [0.282, 7.858, 7.517], [1.754, 5.787, 7.619], [6.083, 5.442, 6.818], [7.449, 7.104, 10.339], [6.02, 0.199, 10.967], [0.398, 6.431, 8.328], [9.341, 2.633, 6.299], [6.738, 6.022, 12.725], [3.705, 3.365, 10.563], [2.081, 8.043, 5.604], [0.166, 2.857, 7.201], [4.703, 9.292, 6.194], [2.866, 4.487, 9.796], [6.062, 10.117, 6.706], [10.09, 9.16, 5.295], [0.64, 5.046, 12.304], [6.029, 2.026, 8.821], [1.381, 3.958, 13.285], [9.2, 10.286, 6.07], [0.353, 9.897, 9.654], [1.423, 3.818, 9.396], [1.722, 7.927, 13.235], [9.614, 5.577, 7.732], [9.412, 1.582, 15.335], [3.961, 2.989, 12.103], [9.884, 2.107, 9.73], [6.267, 6.156, 8.261], [3.21, 7.345, 12.715], [4.55, 5.86, 6.351], [1.727, 9.532, 13.505], [10.116, 6.56, 5.364], [7.469, 5.895, 6.045], [5.995, 3.833, 6.822], [8.076, 2.392, 7.279], [6.564, 0.529, 9.482], [4.992, 9.642, 13.177], [9.087, 5.544, 6.155], [9.663, 0.512, 10.18], [3.85, 4.76, 8.522], [0.82, 7.726, 11.92], [0.795, 2.51, 13.085], [2.944, 8.796, 10.57], [0.062, 6.36, 11.534], [6.465, 2.39, 7.304], [9.996, 0.435, 11.74], [0.124, 6.377, 9.902], [7.64, 7.19, 11.947], [5.81, 4.49, 19.558], [7.68, 0.739, 19.238], [4.189, 0.432, 21.331], [7.681, 1.694, 22.91], [6.195, 8.768, 15.966], [0.601, 5.853, 19.208], [2.436, 3.183, 18.102], [5.927, 2.845, 23.339], [3.956, 4.602, 17.503], [9.412, 8.552, 17.948], [9.427, 4.279, 21.808], [9.458, 9.79, 19.678], [4.188, 5.681, 21.326], [9.434, 0.403, 23.284], [0.677, 0.437, 21.327], [4.183, 6.941, 22.907], [2.497, 9.104, 16.06], [9.451, 1.762, 19.08], [9.436, 8.094, 23.337], [7.684, 8.41, 21.524], [4.185, 8.408, 21.519], [5.963, 9.802, 19.706], [9.448, 7.088, 19.421], [4.181, 1.694, 22.91], [5.949, 1.84, 19.437], [4.166, 5.913, 19.136], [4.117, 2.1, 17.626], [5.911, 3.24, 17.844], [7.693, 9.766, 17.864], [0.678, 1.694, 22.909], [2.364, 7.004, 19.288], [0.678, 3.161, 21.518], [0.68, 6.944, 22.904], [4.292, 9.833, 17.838], [0.504, 7.136, 17.4], [0.491, 5.806, 15.858], [5.937, 0.403, 23.282], [4.18, 3.155, 21.515], [2.43, 5.652, 23.27], [9.433, 9.531, 21.811], [7.676, 5.687, 21.327], [2.429, 4.274, 21.805], [7.678, 3.16, 21.52], [0.672, 5.685, 21.324], [2.469, 9.812, 19.663], [2.406, 4.506, 19.664], [4.228, 7.336, 17.586], [2.578, 8.611, 17.955], [5.96, 6.997, 19.407], [2.431, 8.092, 23.336], [2.406, 1.83, 19.568], [4.226, 0.722, 19.263], [9.467, 4.559, 19.6], [5.931, 5.652, 23.283], [9.438, 9.246, 15.931], [5.931, 8.093, 23.341], [5.943, 8.52, 18.027], [5.936, 9.527, 21.813], [7.689, 0.436, 21.329], [0.669, 0.684, 19.24], [7.751, 5.863, 19.217], [5.929, 4.278, 21.81], [7.382, 1.828, 17.366], [9.428, 2.845, 23.337], [2.431, 0.402, 23.278], [7.682, 6.941, 22.911], [2.43, 2.843, 23.335], [1.267, 7.063, 14.496], [0.689, 9.72, 17.833], [0.683, 8.411, 21.513], [9.427, 5.653, 23.28], [2.434, 9.527, 21.81], [7.98, 3.704, 12.351], [3.557, 1.497, 12.347], [4.097, 4.423, 15.099], [7.569, 4.564, 17.662], [7.117, 5.852, 15.741], [5.369, 3.619, 12.691], [2.024, 10.58, 11.562], [1.551, 4.343, 14.878], [7.272, 0.57, 13.376], [7.728, 7.196, 17.542], [0.87, 4.569, 17.508], [4.99, 6.285, 14.964], [4.326, 8.43, 14.893], [2.985, 4.021, 12.94], [9.088, 2.009, 13.124], [0.753, 10.492, 15.662], [6.036, 3.783, 15.795], [9.405, 3.064, 17.198], [7.611, 10.563, 15.671], [9.256, 5.104, 15.489]]}, "notes_on_the_results": {"known_limit": "Where our DFT code holds a lanthanide's 4f shell in the core, it uses pslibrary's PAW files with an added f projector. That projector was set by agreement with VASP, so a repeat in VASP isn't wholly independent. "}, "run_times": ["melt and quench of 2 cells with the learned potential PET-MAD, 64 runs (164 atoms): 2,172 to 5,386 s each on 4 vCPUs (AMD EPYC, Intel Xeon).", "r²SCAN relaxation in our DFT code, 128 runs (164 atoms): 154 to 1,190 s each on 16 vCPUs (AMD EPYC, Intel Xeon).", "HSE06 single point in our DFT code, 4 runs (164 atoms): 457 to 624 s each on 16 vCPUs (AMD EPYC)."]}